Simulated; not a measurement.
{"property": "hyperfine couplings of a paramagnetic defect, as ESR and ENDOR would see them", "host": "wurtzite AlN", "formula": "AlN", "defect": "B on a site of Al next to C on a site of N", "symbol": "B_Al–C_N", "charge": 0, "spin_S": "1/2", "method": "Every coupling is calculated by DFT, and not measured, in the plane-wave PAW program VASP 6.6.1 (a patched build), with the tensors as in Szász, Hornos, Marsman and Gali (Phys. Rev. B 88, 075202). Each is under its method's name: the screened hybrid HSE06; DD-PBE0, an unscreened hybrid with a share of 1/ε∞ = 0.236 of exact exchange (with ε∞ from r²SCAN in our DFT code); the meta-GGA r²SCAN; or the GGA PBEsol. With less exact exchange a trapped carrier tends to spread further. The cell has 160 sites, on r²SCAN's lattice from our DFT code, with the Γ point alone, a cutoff of 400 eV and the PAW files Al_GW, B, C and N. The starting structure and the spin came from an earlier search over sites, shapes and spins, in r²SCAN and HSE06 in our DFT code. HSE06 relaxed it at that spin, aiming at forces under 0.05 eV/Å. Each method was then made self-consistent at that one structure and spin, from HSE06's orbitals. To show the one k-point's error, which is probably smaller in the hybrids, PBEsol was also run on a 2×2×2 Monkhorst–Pack mesh. The contact term includes VASP's perturbative term for the core's polarisation at B, C and N, which VASP finds with a GGA's potential in every method. It leaves out the frozen core's polarisation at Al. The calculation is scalar-relativistic, with no spin–orbit coupling, and so has no g shift and no orbital term. It has no vibrations either. Nuclear spins, moments and abundances are from EasySpin's table, after Stone (IAEA INDC(NDS)-0658 and 0650).", "lab_check": "For nuclei other than transition-metal guests' own, the method passed its check against 73 measured couplings of 45 centres: HSE06's median error in a coupling's size was 7%, with 65 within 30%. DD-PBE0's was 7%, r²SCAN's 10% and PBEsol's 19%. HSE06's median error in 16 measured quadrupole couplings' sizes was 8%, and 58 of 71 centres had the point group of their source's model. Signs weren't checked, and many of the measured values were read from abstracts or from others' tables. Another 8 measured centres have no finished calculation.", "known_error": "In tests in HSE06 on a few centres, the largest coupling of the atom with the most spin changed by up to 7% in a cell twice as large (5 centres, in SiC, AlN, Si₃N₄ and HfO₂), by up to 3% with a higher cutoff and finer grids (9 centres), and by under 1% when relaxed further (10). In the first two of those tests, weaker couplings changed by up to 11% and 6%. All of those were at the Γ point. For five more centres in smaller cells of InGaZnO₄, In₂O₃ and ZnO, three of them at a mean-value point, the higher cutoff and finer grids changed none by over 4%. In narrower gaps the spin reaches further, and the errors are larger: for Se⁺ in Si, in PBEsol, 512 sites on a mesh changed the nearest Si's coupling by about 20%, and a weaker one by over a factor of two. Each PAW file was tested on a few small radicals or free ions, against all-electron X2C in PySCF in the same functional, with the coupling's operator by our own code. Each isotope below has VASP's error in a for the worst test with s-like spin, and for the worst with pure p or d spin, whose a comes from polarisation alone, where there was such a test. Those errors are percentages of the all-electron HSE06 value, and a positive one lies on the side away from zero. With p or d spin, much of r²SCAN's and PBEsol's difference from HSE06 in a is this error in the core's treatment, so b and the atoms' spins compare the functionals more fairly. The field gradients weren't tested in that way. Quadrupole couplings of B, Zn, Ga, Ge and In may be somewhat off. Searching 61 defects again, with three times the random moves, found a lower state at 7 of their 183 stable charges (4%).", "definitions": "Couplings are for H = S·A·I, with the state's whole spin S, and include the sign of the isotope's magnetic moment. The isotropic part a is the contact term. The axial part b is half of the dipolar principal value of largest size, so an axial tensor has a + 2b along its axis and a − b across it. At g = 2, 28.0 MHz splits a line by 1 mT. Vzz is the electric field gradient's principal value of largest size, and η is |Vxx − Vyy|/|Vzz|. In the methods other than HSE06, b and Vzz are from the principal values whose axes lie nearest to HSE06's. An atom's spin is the net spin, in electrons, of all the space that is nearer to it than to any other atom, so a vacancy's is shared among its neighbours. The parts by angular momentum are those within its PAW sphere, which misses much of a diffuse orbital and can take in some of a neighbour's. Places are in Å from the defect's middle. They and the axes are in the Cartesian frame of the primitive cell below. A small v is a vacancy.", "notes": ["The quadrupole coupling of Al may be somewhat too small, through its PAW file."], "structure_in_HSE06": {"in_words": "One B lies on a 4-fold site of Al, with 1 C at 1.65 Å and 3 N at 1.66 to 1.69 Å. One C lies 0.31 Å from a 4-fold site of N, with 1 B at 1.65 Å and 3 Al at 2.00 to 2.10 Å. Those two atoms are 1.65 Å apart.", "atoms_as_element_x_y_z_spin": ["B -0.68 0.40 0.25 -0.01", "C 0.68 -0.40 -0.25 0.62", "N -0.66 0.39 1.91 0.04", "N -2.05 -0.41 -0.32 0.01", "N -0.67 1.99 -0.32 0.00", "Al 0.87 -2.34 0.19 0.01", "Al 2.48 0.43 0.16 0.03", "Al 0.94 -0.51 -2.33 0.09"]}, "spin_on_all_atoms_by_element": {"HSE06": {"Al": 0.15, "B": -0.01, "C": 0.62, "N": 0.24}, "DD-PBE0": {"Al": 0.15, "B": -0.01, "C": 0.62, "N": 0.24}, "r²SCAN": {"Al": 0.14, "B": -0.01, "C": 0.61, "N": 0.26}, "PBEsol": {"Al": 0.15, "B": 0.0, "C": 0.55, "N": 0.31}, "PBEsol on the mesh": {"Al": 0.15, "B": 0.0, "C": 0.55, "N": 0.3}}, "isotopes": {"¹³C": {"I": "1/2", "γ/2π_MHz/T": 10.708, "natural_abundance_percent": 1.07, "tests_on_radicals": {"with s-like spin": {"all_electron_a_in_HSE06_MHz": 288, "VASP's_error_percent": {"HSE06": 1, "r²SCAN": 9, "PBEsol": 5}}, "with pure p spin": {"all_electron_a_in_HSE06_MHz": 83.2, "VASP's_error_percent": {"HSE06": 5, "r²SCAN": 40, "PBEsol": 19}}, "VASP's_error_in_b_in_HSE06_percent": 3}}, "¹¹B": {"I": "3/2", "γ/2π_MHz/T": 13.663, "Q_barn": 0.04059, "natural_abundance_percent": 80.1, "tests_on_radicals": {"with s-like spin": {"all_electron_a_in_HSE06_MHz": 375, "VASP's_error_percent": {"HSE06": 1, "r²SCAN": 2, "PBEsol": 4}}, "with pure p spin": {"all_electron_a_in_HSE06_MHz": -22.0, "VASP's_error_percent": {"HSE06": 99, "r²SCAN": -81, "PBEsol": 5}}, "VASP's_error_in_b_in_HSE06_percent": 2}}, "²⁷Al": {"I": "5/2", "γ/2π_MHz/T": 11.103, "Q_barn": 0.1466, "natural_abundance_percent": 100.0, "tests_on_radicals": {"with s-like spin": {"all_electron_a_in_HSE06_MHz": 640, "VASP's_error_percent": {"HSE06": -1, "r²SCAN": -5, "PBEsol": 0}}, "with pure p spin": {"all_electron_a_in_HSE06_MHz": -118, "VASP's_error_percent": {"HSE06": 4, "r²SCAN": 11, "PBEsol": -4}}, "VASP's_error_in_b_in_HSE06_percent": 0}}, "¹⁴N": {"I": "1", "γ/2π_MHz/T": 3.078, "Q_barn": 0.02044, "natural_abundance_percent": 99.632, "tests_on_radicals": {"with s-like spin": {"all_electron_a_in_HSE06_MHz": 127, "VASP's_error_percent": {"HSE06": 2, "r²SCAN": 13, "PBEsol": 5}}, "with pure p spin": {"all_electron_a_in_HSE06_MHz": 26.2, "VASP's_error_percent": {"HSE06": 6, "r²SCAN": 67, "PBEsol": 22}}, "VASP's_error_in_b_in_HSE06_percent": 3}}}, "about_the_shells": "No symmetry was imposed on the runs. The approximate point group has those of the crystal's operations that keep the nearby atoms within 0.07 Å (0.2 Å in a flexible network, if its bonds match), and the main spins and their couplings within 15%, in HSE06 or on a mesh if one was run. Spins and tensors are averaged over it, since the supercell and its k-point often have less symmetry than the defect. Where they split like nuclei by more than that, the group found is too low. A shell is the nuclei of one element that lie about as far from the defect's middle and whose principal values match within about 5% of the largest, by symmetry or by chance. Its values are their mean, and its place, neighbours and axis are those of one of them. Only the defect's own atoms, those with the most spin and the most strongly coupled are given, and none that lies nearly as close to the defect's image in the next cell. The values are for one frozen structure, whose spin can be gathered on fewer atoms than ESR finds. A real centre that hops or tunnels between like distortions shows their average, and one on another of the host's sites may differ.", "approximate_point_group": "C1", "shells": [{"nucleus": "¹³C", "count": 1, "role": "the defect's own and the one with the most spin in HSE06", "place_Å": "0.68 -0.40 -0.25", "neighbours": "1 B at 1.65 Å and 3 Al at 2.00 to 2.10 Å", "spin_on_each_atom": {"HSE06": 0.621, "DD-PBE0": 0.619, "r²SCAN": 0.612, "PBEsol": 0.55, "PBEsol on the mesh": 0.551}, "spin_in_its_sphere_in_HSE06": {"s": 0.016, "p": 0.312}, "isotropic_a_MHz": {"HSE06": 33.7, "DD-PBE0": 32.4, "r²SCAN": 80.5, "PBEsol": 34.1, "PBEsol on the mesh": 34.3}, "core's_part_of_a_in_HSE06_MHz": -62.3, "axial_b_MHz": {"HSE06": 55.7, "DD-PBE0": 55.7, "r²SCAN": 56.4, "PBEsol": 49.1, "PBEsol on the mesh": 49.3}, "principal_values_in_HSE06_MHz": [145, -22.5, -21.5], "axis_of_b_in_HSE06": "0.36 -0.03 0.93"}, {"nucleus": "¹¹B", "count": 1, "role": "the defect's own", "place_Å": "-0.68 0.40 0.25", "from_the_nearest_atom_with_the_most_spin_Å": 1.65, "neighbours": "1 C at 1.65 Å and 3 N at 1.66 to 1.69 Å", "spin_on_each_atom": {"HSE06": -0.009, "DD-PBE0": -0.009, "r²SCAN": -0.012, "PBEsol": -0.004, "PBEsol on the mesh": -0.004}, "spin_in_its_sphere_in_HSE06": {"s": -0.004, "p": -0.013}, "isotropic_a_MHz": {"HSE06": -20.1, "DD-PBE0": -19.9, "r²SCAN": -23.1, "PBEsol": -15.6, "PBEsol on the mesh": -15.5}, "core's_part_of_a_in_HSE06_MHz": 1.92, "axial_b_MHz": {"HSE06": 1.35, "DD-PBE0": 1.35, "r²SCAN": 1.22, "PBEsol": 1.24, "PBEsol on the mesh": 1.24}, "principal_values_in_HSE06_MHz": [-22.1, -20.8, -17.4], "axis_of_b_in_HSE06": "0.80 -0.46 -0.39", "quadrupole_coupling_eQVzz/h_MHz": {"HSE06": -1.1, "DD-PBE0": -1.11, "r²SCAN": -1.15, "PBEsol": -1.12, "PBEsol on the mesh": -1.1}, "η_in_HSE06": 0.17}, {"nucleus": "²⁷Al", "count": 1, "place_Å": "0.94 -0.51 -2.33", "from_the_nearest_atom_with_the_most_spin_Å": 2.1, "neighbours": "3 N at 1.87 to 1.88 Å and 1 C at 2.10 Å", "spin_on_each_atom": {"HSE06": 0.088, "DD-PBE0": 0.088, "r²SCAN": 0.084, "PBEsol": 0.078, "PBEsol on the mesh": 0.08}, "spin_in_its_sphere_in_HSE06": {"s": 0.008, "p": 0.038, "d": 0.013}, "isotropic_a_MHz": {"HSE06": 65.2, "DD-PBE0": 65.2, "r²SCAN": 64.8, "PBEsol": 56.4, "PBEsol on the mesh": 57.9}, "axial_b_MHz": {"HSE06": 17.4, "DD-PBE0": 17.3, "r²SCAN": 16.5, "PBEsol": 15.2, "PBEsol on the mesh": 15.4}, "principal_values_in_HSE06_MHz": [99.9, 48.1, 47.5], "axis_of_b_in_HSE06": "-0.09 0.02 1.00", "quadrupole_coupling_eQVzz/h_MHz": {"HSE06": 10.8, "DD-PBE0": 10.7, "r²SCAN": 10.1, "PBEsol": 9.41, "PBEsol on the mesh": 9.54}, "η_in_HSE06": 0.1}, {"nucleus": "²⁷Al", "count": 1, "place_Å": "0.87 -2.34 0.19", "from_the_nearest_atom_with_the_most_spin_Å": 2.0, "neighbours": "3 N at 1.87 to 1.90 Å and 1 C at 2.00 Å", "spin_on_each_atom": {"HSE06": 0.011, "DD-PBE0": 0.011, "r²SCAN": 0.008, "PBEsol": 0.012, "PBEsol on the mesh": 0.012}, "spin_in_its_sphere_in_HSE06": {"s": -0.002, "d": 0.005}, "isotropic_a_MHz": {"HSE06": -21.2, "DD-PBE0": -21.0, "r²SCAN": -23.1, "PBEsol": -17.7, "PBEsol on the mesh": -18.1}, "axial_b_MHz": {"HSE06": 2.48, "DD-PBE0": 2.48, "r²SCAN": 2.21, "PBEsol": 2.2, "PBEsol on the mesh": 2.21}, "principal_values_in_HSE06_MHz": [-24.2, -23.1, -16.2], "axis_of_b_in_HSE06": "0.12 0.98 0.13", "quadrupole_coupling_eQVzz/h_MHz": {"HSE06": 4.12, "DD-PBE0": 4.13, "r²SCAN": 4.13, "PBEsol": 4.19, "PBEsol on the mesh": 4.17}, "η_in_HSE06": 0.65}, {"nucleus": "²⁷Al", "count": 1, "place_Å": "2.48 0.43 0.16", "from_the_nearest_atom_with_the_most_spin_Å": 2.02, "neighbours": "3 N at 1.87 to 1.91 Å and 1 C at 2.02 Å", "spin_on_each_atom": {"HSE06": 0.028, "DD-PBE0": 0.028, "r²SCAN": 0.025, "PBEsol": 0.027, "PBEsol on the mesh": 0.026}, "spin_in_its_sphere_in_HSE06": {"s": 0.001, "p": 0.01, "d": 0.007}, "isotropic_a_MHz": {"HSE06": 1.47, "DD-PBE0": 1.63, "r²SCAN": -0.43, "PBEsol": 1.0, "PBEsol on the mesh": 0.35}, "axial_b_MHz": {"HSE06": 6.43, "DD-PBE0": 6.43, "r²SCAN": 6.09, "PBEsol": 5.69, "PBEsol on the mesh": 5.51}, "principal_values_in_HSE06_MHz": [14.3, -5.71, -4.22], "axis_of_b_in_HSE06": "0.87 0.49 0.05", "quadrupole_coupling_eQVzz/h_MHz": {"HSE06": 4.02, "DD-PBE0": 4.02, "r²SCAN": 4.01, "PBEsol": 4.21, "PBEsol on the mesh": 4.08}, "η_in_HSE06": 0.22}, {"nucleus": "¹⁴N", "count": 1, "place_Å": "2.47 0.38 2.07", "from_the_nearest_atom_with_the_most_spin_Å": 3.03, "neighbours": "4 Al at 1.89 to 1.91 Å", "spin_on_each_atom": {"HSE06": 0.05, "DD-PBE0": 0.05, "r²SCAN": 0.054, "PBEsol": 0.059, "PBEsol on the mesh": 0.058}, "spin_in_its_sphere_in_HSE06": {"s": 0.003, "p": 0.036}, "isotropic_a_MHz": {"HSE06": 6.91, "DD-PBE0": 6.81, "r²SCAN": 8.12, "PBEsol": 5.29, "PBEsol on the mesh": 5.12}, "core's_part_of_a_in_HSE06_MHz": -2.59, "axial_b_MHz": {"HSE06": 2.77, "DD-PBE0": 2.77, "r²SCAN": 2.98, "PBEsol": 3.06, "PBEsol on the mesh": 3.03}, "principal_values_in_HSE06_MHz": [12.4, 4.17, 4.11], "axis_of_b_in_HSE06": "0.51 0.30 0.81", "quadrupole_coupling_eQVzz/h_MHz": {"HSE06": 0.36, "DD-PBE0": 0.36, "r²SCAN": 0.38, "PBEsol": 0.41, "PBEsol on the mesh": 0.39}, "η_in_HSE06": 0.22}, {"nucleus": "¹⁴N", "count": 1, "place_Å": "-0.61 0.36 -2.90", "from_the_nearest_atom_with_the_most_spin_Å": 3.04, "neighbours": "4 Al at 1.87 to 1.90 Å", "spin_on_each_atom": {"HSE06": 0.05, "DD-PBE0": 0.05, "r²SCAN": 0.052, "PBEsol": 0.058, "PBEsol on the mesh": 0.058}, "spin_in_its_sphere_in_HSE06": {"s": 0.003, "p": 0.036}, "isotropic_a_MHz": {"HSE06": 6.65, "DD-PBE0": 6.55, "r²SCAN": 7.79, "PBEsol": 5.09, "PBEsol on the mesh": 5.08}, "core's_part_of_a_in_HSE06_MHz": -2.59, "axial_b_MHz": {"HSE06": 2.79, "DD-PBE0": 2.79, "r²SCAN": 2.92, "PBEsol": 3.05, "PBEsol on the mesh": 3.05}, "principal_values_in_HSE06_MHz": [12.2, 3.88, 3.86], "axis_of_b_in_HSE06": "0.50 -0.31 0.81", "quadrupole_coupling_eQVzz/h_MHz": {"HSE06": 0.36, "DD-PBE0": 0.36, "r²SCAN": 0.36, "PBEsol": 0.4, "PBEsol on the mesh": 0.4}, "η_in_HSE06": 0.3}, {"nucleus": "¹⁴N", "count": 1, "place_Å": "-0.66 0.39 1.91", "from_the_nearest_atom_with_the_most_spin_Å": 2.66, "neighbours": "1 B at 1.66 Å and 3 Al at 1.91 to 1.92 Å", "spin_on_each_atom": {"HSE06": 0.037, "DD-PBE0": 0.037, "r²SCAN": 0.04, "PBEsol": 0.043, "PBEsol on the mesh": 0.044}, "spin_in_its_sphere_in_HSE06": {"s": 0.003, "p": 0.026}, "isotropic_a_MHz": {"HSE06": 7.78, "DD-PBE0": 7.71, "r²SCAN": 8.4, "PBEsol": 6.66, "PBEsol on the mesh": 6.6}, "core's_part_of_a_in_HSE06_MHz": -1.85, "axial_b_MHz": {"HSE06": 2.09, "DD-PBE0": 2.09, "r²SCAN": 2.19, "PBEsol": 2.29, "PBEsol on the mesh": 2.38}, "principal_values_in_HSE06_MHz": [11.9, 5.73, 5.65], "axis_of_b_in_HSE06": "-0.52 0.29 0.80", "quadrupole_coupling_eQVzz/h_MHz": {"HSE06": 1.51, "DD-PBE0": 1.51, "r²SCAN": 1.54, "PBEsol": 1.49, "PBEsol on the mesh": 1.46}, "η_in_HSE06": 0.08}], "agreement_between_methods": {"about": "Each is against HSE06. The overlap is 1 − Σ|s − s′|/Σ(|s| + |s′|) over all atoms, and is 1 where their spins are the same. The counts and the mean are over the shells above that have a principal value of 5 MHz or more in HSE06, and the mean is of the changes' sizes, in the principal value whose axis lies nearest to that of HSE06's largest. DD-PBE0 has nearly HSE06's share of exact exchange in this host, so their agreement is little test.", "DD-PBE0": {"overlap_of_the_atoms'_spins": 1.0, "shells_with_the_same_sign_of_a": "8 of 8", "same_strongest_shell": true, "mean_change_in_the_largest_principal_value_percent": 1}, "r²SCAN": {"overlap_of_the_atoms'_spins": 0.98, "shells_with_the_same_sign_of_a": "7 of 8", "same_strongest_shell": true, "mean_change_in_the_largest_principal_value_percent": 13}, "PBEsol": {"overlap_of_the_atoms'_spins": 0.92, "shells_with_the_same_sign_of_a": "8 of 8", "same_strongest_shell": true, "mean_change_in_the_largest_principal_value_percent": 12}}, "host_crystal": {"space_group": "P6_3mc", "primitive_cell_Å": ["3.1071 0.0000 0.0000", "-1.5536 2.6908 0.0000", "0.0000 0.0000 4.9789"], "supercell_matrix": [[-4, 0, 0], [1, -2, 2], [2, 5, 0]], "nearest_image_Å": 12.4}, "run_times": ["a rough start in PBEsol or PBEsol+U, an HSE06 relaxation, and the couplings in HSE06 and then in the three other methods, and in PBEsol on a mesh, in VASP (160 atoms): 1,453 s on 16 vCPUs (Intel Xeon)."]}